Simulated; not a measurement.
{"formula": "ScCo2NiB", "space_group": "P4/mmm", "property": "Bader charges", "method": {"name": "r²SCAN, with Bader's analysis of the density", "program": "our DFT code", "known_error": "In our tests on over 100 crystals, our DFT code's and VASP's mean charges of an element differed by 0.01 e in the median, and by about 0.3 e at most, in perchlorates, where our DFT code's match a calculation with all the electrons."}, "notes": ["A Bader charge is not an oxidation state: in a salt it's usually smaller, and in an alloy it also counts how the atoms share the space.", "Our own script averages the atoms' charges, and gives any maximum of the density on a bond between two like atoms of a non-metal or metalloid to those atoms.", "Electrons between the atoms, as in an electride, count as an atom's unless the density has a maximum there.", "The remaining notes are on the crystal's structure and ground state.", "r²SCAN puts the magnetic metals Cr, Fe and Co too low in energy beside many of their compounds, so one that has been made can seem unstable, most of all where that element is among its competing phases.", "r²SCAN can give a metal moments that are too large, or that the real one lacks, and can choose the wrong order."], "structure": {"cell": {"a": 3.866, "c": 3.881}, "sites": [["Sc", "1a", 0, 0, 0], ["Co", "2e", 0, 0.5, 0.5], ["Ni", "1c", 0.5, 0.5, 0], ["B", "1d", 0.5, 0.5, 0.5]], "relaxed_in": "r²SCAN", "starting_structure": "a calculated one from the Alexandria database"}, "values": {"mean_charges_e": {"Sc": 1.6, "Co": -0.29, "Ni": -0.43, "B": -0.58}, "mean_basin_volumes_Å3": {"Sc": 10.1, "Co": 13.3, "Ni": 13.4, "B": 7.8}}, "ground_state": {"method": "r²SCAN", "program": "our DFT code", "energy_above_hull_meV_per_atom": 86, "magnetic_order": "antiferromagnetic"}, "run_times": {"this_property": ["Our DFT code, r²SCAN single point with Bader charges (5 atoms, 1,458 k-points, spin-polarised): 51 s on 4 vCPUs (AMD EPYC)."]}}